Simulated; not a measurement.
{"formula": "C26H20B2F8N8Pd", "space_group": "P-1", "property": "relaxed structure and formation energy", "method": {"name": "r²SCAN+rVV10", "program": "dft", "known_error": "On molecular and organic crystals with hydrogen in our tests, none with a Hubbard U, it put 14 formation energies 0.1 eV per atom below their measured enthalpies, and made volumes 5% too small, on average. Its competing phases and elements may have used any of our builds. Put on one zero, their energies agreed within 0.13 meV per atom in nine of ten, but about one magnetic run in fifty ended in another state."}, "notes": ["The hull is built from a list of measured and predicted phases of these elements, in the same method. Most of those were relaxed by a learned potential and then loosely by DFT, which in a few left the potential's cell as it was.", "In our tests the cohesive energies of 22 transition metals missed by 0.4 eV per atom on average, and a compound carries its elements' errors in proportion.", "The formation energy leaves out zero-point energy, which matters with so much hydrogen.", "The cohesive energy is relative to free atoms, and not to free molecules.", "An organic compound can lie far above the hull and still keep, since its bonds change only over high barriers.", "The groups are judged by their atoms' distances, and leave out bonds to metals.", "A label such as C1 counts that element's sites, in the structure's order.", "Our list of phases has no other structure of this formula, so none was compared.", "In a crystal of molecules, the gap in r²SCAN+rVV10 was typically 35 to 45% narrower than by G₀W₀ in our tests."], "structure": {"cell": {"a": 7.621, "b": 9.403, "c": 9.839, "alpha": 88.3, "beta": 68.05, "gamma": 74.8}, "sites": [["Pd", "1a", 0, 0, 0], ["B", "2i", 0.322, 0.7385, 0.2109], ["C", "2i", 0.0295, 0.6836, 0.689], ["C", "2i", 0.0351, 0.8043, 0.7635], ["C", "2i", 0.0622, 0.4183, 0.2303], ["C", "2i", 0.1189, 0.9211, 0.6947], ["C", "2i", 0.132, 0.2744, 0.0102], ["C", "2i", 0.1466, 0.3953, 0.0783], ["C", "2i", 0.2035, 0.9582, 0.5537], ["C", "2i", 0.335, 0.1741, 0.458], ["C", "2i", 0.3415, 0.3131, 0.4972], ["C", "2i", 0.4125, 0.1184, 0.3121], ["C", "2i", 0.4254, 0.3979, 0.3864], ["C", "2i", 0.497, 0.2047, 0.203], ["C", "2i", 0.5029, 0.3445, 0.2396], ["N", "2i", 0.0412, 0.1772, 0.0874], ["N", "2i", 0.1168, 0.0286, 0.7854], ["N", "2i", 0.1939, 0.1281, 0.7113], ["N", "2i", 0.2472, 0.086, 0.5698], ["H", "2i", 0.0724, 0.5129, 0.2843], ["H", "2i", 0.0932, 0.673, 0.5699], ["H", "2i", 0.1945, 0.2542, 0.892], ["H", "2i", 0.2258, 0.4689, 0.0121], ["H", "2i", 0.2311, 0.9053, 0.4494], ["H", "2i", 0.2843, 0.3526, 0.6116], ["H", "2i", 0.408, 0.0103, 0.2815], ["H", "2i", 0.4289, 0.5076, 0.4136], ["H", "2i", 0.4361, 0.5874, 0.8461], ["H", "2i", 0.4434, 0.8371, 0.9113], ["F", "2i", 0.1616, 0.7384, 0.3436], ["F", "2i", 0.3224, 0.6466, 0.1028], ["F", "2i", 0.302, 0.8839, 0.1677], ["F", "2i", 0.4961, 0.6908, 0.2371]], "relaxed_in": "r²SCAN+rVV10", "before_relaxation": {"source": "a measured one from the Crystallography Open Database", "space_group": "P-1", "cell": {"a": 7.544, "b": 9.822, "c": 9.861, "alpha": 89.43, "beta": 68.48, "gamma": 77.34}, "sites": [["Pd", "1a", 0, 0, 0], ["B", "2i", 0.3136, 0.7282, 0.2139], ["C", "2i", 0.0322, 0.6891, 0.6909], ["C", "2i", 0.0365, 0.8064, 0.7645], ["C", "2i", 0.0565, 0.4112, 0.2284], ["C", "2i", 0.1191, 0.9213, 0.6953], ["C", "2i", 0.127, 0.2712, 0.0097], ["C", "2i", 0.1388, 0.3893, 0.0776], ["C", "2i", 0.2008, 0.957, 0.5553], ["C", "2i", 0.3335, 0.1679, 0.4575], ["C", "2i", 0.3409, 0.3008, 0.4966], ["C", "2i", 0.4076, 0.1149, 0.3123], ["C", "2i", 0.4232, 0.3828, 0.3871], ["C", "2i", 0.491, 0.1994, 0.2041], ["C", "2i", 0.4985, 0.3327, 0.2409], ["N", "2i", 0.0388, 0.1744, 0.0866], ["N", "2i", 0.1193, 0.0251, 0.7858], ["N", "2i", 0.1961, 0.1221, 0.711], ["N", "2i", 0.2459, 0.081, 0.5701], ["H", "2i", 0.0604, 0.4935, 0.2761], ["H", "2i", 0.0888, 0.6771, 0.5872], ["H", "2i", 0.1825, 0.2578, 0.906], ["H", "2i", 0.2033, 0.4554, 0.0208], ["H", "2i", 0.2214, 0.9062, 0.4672], ["H", "2i", 0.2906, 0.3349, 0.5965], ["H", "2i", 0.4015, 0.0233, 0.2874], ["H", "2i", 0.4284, 0.4746, 0.4121], ["H", "2i", 0.445, 0.61, 0.8334], ["H", "2i", 0.457, 0.835, 0.8957], ["F", "2i", 0.1603, 0.7256, 0.3466], ["F", "2i", 0.2944, 0.6521, 0.1066], ["F", "2i", 0.3054, 0.8666, 0.178], ["F", "2i", 0.489, 0.6738, 0.2305]]}}, "values": {"formation_energy_eV_per_atom": -0.457, "energy_above_hull_meV_per_atom": 237, "cohesive_energy_eV_per_atom": 5.22, "band_gap_eV": 2.86, "gap_is_direct": false, "least_direct_gap_eV": 2.91, "density_g_per_cm3": 1.91, "volume_Å3_per_atom": 9.68, "magnetic_order": "none", "covalent_groups_of_non_metals_per_formula_unit": {"BF4": 2, "C13H10N4": 2}, "dimensions_of_bonding": 0, "is_polar": false, "nearest_neighbours_Å": {"C–H": 1.08, "N–N": 1.3, "C–N": 1.34, "B–F": 1.39, "Pd–N": 2.0}, "neighbours": {"Pd": "4 N (2 at 2.00 and 2 at 2.04 Å) [PdN₄ square, angles 80 to 100°]", "B": "4 F at 1.39 to 1.42 Å", "C1, C3, C6, C9, C10, C11, C12 and C13": "1 H at 1.08 Å and 2 C at 1.39 Å (C–C–C 118 to 121°)", "C2, C4 and C8": "1 N at 1.36 to 1.42 Å and 2 C at 1.37 to 1.44 Å", "C5 and C7": "1 H at 1.08 Å, 1 N at 1.34 to 1.36 Å and 1 C at 1.37 to 1.39 Å (N–C–C 104 to 122°)", "N1": "2 C at 1.34 and 1.36 Å (119° apart) and 1 Pd at 2.04 Å", "N2": "1 N at 1.30 Å, 1 C at 1.36 Å (N–N–C 111°) and 1 Pd at 2.00 Å", "N3": "2 N at 1.30 and 1.34 Å (106° apart)", "N4": "1 N at 1.34 Å and 2 C at 1.36 and 1.42 Å", "H1, H2, H3, H4, H5, H6, H7, H8, H9 and H10": "1 C at 1.08 Å", "F1, F2, F3 and F4": "1 B at 1.39 to 1.42 Å"}, "lowest_mixture_of_other_formulas": [{"formula": "C", "share_of_atoms": 0.4}, {"formula": "NH4F", "space_group": "P-43m", "share_of_atoms": 0.369, "formation_energy_eV_per_atom": -0.962, "structure_is_from": "our own calculations"}, {"formula": "BNH3F3", "space_group": "Pbca", "share_of_atoms": 0.164, "formation_energy_eV_per_atom": -1.88, "structure_is_from": "the Materials Project"}, {"formula": "N2", "space_group": "P4_2/mnm", "share_of_atoms": 0.031, "formation_energy_eV_per_atom": -0.047, "structure_is_from": "the Materials Project"}, {"formula": "BN", "space_group": "P6_3/mmc", "share_of_atoms": 0.021, "formation_energy_eV_per_atom": -1.409, "structure_is_from": "the Materials Project"}, {"formula": "Pd", "share_of_atoms": 0.015}], "energy_above_that_mixture_meV_per_atom": 237}, "measured": ["Measured at 91 K: a = 7.544 Å, b = 9.822 Å, c = 9.861 Å, α = 89.43°, β = 68.48° and γ = 77.34° (Inorganic Chemistry, 2011; COD 4325549). The relaxed volume is 4.8% smaller. In the measured cell, the relaxed fractional coordinates put every atom but H within 0.21 Å of its measured place, and every H within 0.33 Å. A measured place of H is often rough, above all where it was found with X-rays, which hardly see H and put it too near the atom that it is bonded to."], "notes_on_the_results": {"notes": ["DFT reaches this structure both by itself and after a learned potential has taken the relaxation's first steps. No distortion of lower symmetry was looked for, except any that an order of spins or orbitals brings, so the crystal may be unstable against one.", "The strongest bonds, judged by their lengths, form separate PdC₂₆N₈H₂₀ and BF₄ groups, and the shortest contact between those is H–F at 2.14 Å. Between atoms other than H it is N–F at 2.91 Å.", "The formation energy is relative to fcc Pd (ferromagnetic in r²SCAN+rVV10, unlike the real metal; the moments lower that metal by about 10 meV per Pd atom), α-rhombohedral B, graphite, N₂ molecules, H₂ molecules and F₂ molecules.", "The NH₄F in the mixture lies 11 meV per atom below a measured form, which is in space group P6_3mc (COD 2107259).", "No moments survive from a start with parallel spins.", "The band gap is indirect, from the zone-boundary point k = (0.5, 0.5, 0) to the zone-boundary point k = (0, 0.5, 0). The least direct gap lies at the zone-boundary point k = (0, 0.5, 0). Here k is in the reciprocal axes of the conventional cell."]}, "run_times": {"relaxation_and_ground_state": ["The learned potential PET-MAD, first guess at the structure, which DFT may not use (65 atoms): 33 s on 4 vCPUs (Intel Xeon).", "r²SCAN+rVV10 single point, 2 runs (65 atoms, 18 k-points, spin-polarised): 30 to 34 s each on 16 vCPUs (Intel Xeon).", "r²SCAN+rVV10 relaxation, 4 runs (65 atoms): from 22 s (18 k-points, 2 steps) to 2.0 min (18 k-points, 16 steps) on 16 vCPUs, summing to 4.2 min.", "r²SCAN+rVV10 single point with band energies, 2 runs (65 atoms, 18 k-points): 52 s (bands at 78 k-points) and 59 s (bands at 67 k-points) on 16 vCPUs (Intel Xeon).", "Together these used 1.9 vCPU-hours."]}}